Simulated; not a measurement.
{"formula": "CaPt2", "space_group": "P6_3/mmc", "property": "dilute substitutional solute", "of": {"solute": "Sn"}, "method": {"name": "r²SCAN supercell, relaxed in a fixed cell and corrected for its strain", "program": "dft", "known_error": "In pure non-magnetic metals, plain r²SCAN missed 22 measured heats of solution by 0.13 eV on average and up to 0.5, 32 changes of volume by 0.6 Å³ and up to 3.8, with transition metals' the worst, and 18 bindings with a vacancy by 0.07 eV and up to 0.2, and all three heats at saturation were 0.3 to 0.7 eV too high; no compound was checked."}, "notes": ["One atom of Sn took the place of one of Pt or Ca in a supercell of 48 atoms that repeats every 10.4 Å, and the atoms were relaxed in the fixed cell. Each of three unlike sites was calculated.", "An element's sites are numbered in the order in which the structure lists them.", "The values leave out spin–orbit coupling.", "The remaining notes are on the crystal's structure and ground state.", "A real form can lie above another if it is made at high pressure or temperature. DFT can also misrank two forms, as r²SCAN puts rutile above anatase, and hcp Co above bcc."], "structure": {"cell": {"a": 5.396, "c": 8.921}, "sites": [["Ca", "4f", "1/3", "2/3", 0.0651], ["Pt", "2a", 0, 0, 0], ["Pt", "6h", 0.8312, 0.6624, 0.25]], "relaxed_in": "r²SCAN", "starting_structure": "a calculated one from the Materials Project"}, "values": {"replaces": "Pt", "site": ["Pt", "6h", 0.8312, 0.6624, 0.25], "heat_of_solution_from_its_element_eV": -0.5, "chemical_potential_of_the_replaced_atom_for_that_heat_from_its_element_eV": -0.75, "heat_of_solution_at_saturation_eV": 0.36, "change_of_volume_Å3_per_solute_atom": 7.2}, "ground_state": {"method": "r²SCAN", "program": "dft", "energy_above_hull_meV_per_atom": 62, "magnetic_order": "none"}, "notes_on_the_results": {"notes": ["Its heat of solution on Pt2 is −0.50 eV, counted from grey Sn (space group Fd-3m), so dissolving it gives off heat. That is for the growth of the host that favours the solute most, with a chemical potential, counted from the element at 0 K, of −0.75 eV for Pt, in equilibrium with solid Ca₂Pt₃ from Alexandria. The heat would be −0.43 eV on Pt1 and 0.07 eV on Ca, in the growth that favours each. So those differences needn't be site preferences. The Sn prefers the site of Pt2 to that of Ca by 1.25 eV where the host is grown poorest in Pt, and the site of Pt2 to that of Ca by 0.24 eV where it is poorest in Ca. At saturation the heat on Pt2 is 0.36 eV, with chemical potentials, counted from the elements at 0 K, of −0.86 eV for Sn and −0.75 eV for Pt, in equilibrium with solid CaPtSn from the Materials Project. The higher the heat at saturation, the less dissolves. r²SCAN puts grey tin about 0.1 eV too low beside the metal, which raises a heat that is counted from it.", "With the Sn on Pt2, relaxing moves the nearest atoms: 6 Pt by between 0.05 Å inwards and 0.06 Å outwards; 4 Ca by 0.10 Å outwards. The Sn ends 0.04 Å off the site, and as nearest neighbours has 6 Pt at 2.65 to 2.76 Å and 4 Ca at 3.27 Å. By the cell's stress and the host's bulk modulus, each atom of Sn would swell the crystal by 7.2 Å³, or 39% of a mean atom's volume. For the fixed cell's strain, 0.02 eV has been taken off its energy there. This state has no moments, and no run started with one on the solute.", "On Pt1 the Sn would change the volume by +7.2 Å³, and has 6 Pt at 2.71 Å and 6 Ca at 3.27 Å. On Ca it would change the volume by −1.6 Å³, and has 12 Pt at 2.96 to 3.30 Å and 4 Ca at 3.23 to 3.37 Å.", "No site between the atoms was calculated. Each cell was relaxed again after the Sn had been pushed 0.3 Å off its place, so that no symmetry could hold it. That gained no more than 0.02 eV. A lower form may still have been missed. Zero-point motion and the entropy of vibrations are left out.", "The remaining notes are on the crystal's structure and ground state.", "The crystal lies 62 meV per atom above another structure of this formula, one from the Materials Project in space group Fd-3m."]}, "run_times": {"this_property": ["Choice of a supercell: 2 s on 16 vCPUs (AMD EPYC).", "r²SCAN single point, 3 runs (12 atoms, 756 k-points): 55 s to 1.8 min each on 4 vCPUs (Intel Xeon), summing to 3.6 min.", "r²SCAN single point, 6 runs (48 atoms): from 23 s (3×3×3 k-mesh, spin-polarised) to 3.9 min (189 k-points) on 16 vCPUs, summing to 14 min.", "r²SCAN relaxation in a fixed cell, 9 runs (48 atoms, 3×3×3 k-mesh): from 38 s (4 steps) to 2.7 min (5 steps) on 16 vCPUs, summing to 11 min.", "Together these used 6.9 vCPU-hours.", "Its runs, timed or not, include those on the perfect crystal, but not any shared ones behind its elements' energies and its competing phases."]}}